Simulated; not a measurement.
{"material": "Hf₂Ga on O-terminated diamond(110)", "family": "contacts to diamond", "design": {"semiconductor": "diamond", "face": "(110)", "contact": "Hf2Ga", "termination": "O"}, "name": "Hf₂Ga on O-terminated diamond(110)", "semiconductor": "diamond", "semiconductor_face": "(110)", "contact": "Hf2Ga", "contact_structure": "relaxed from COD 1524524", "contact_space_group": "I4/mcm", "spin": "none, so any magnetic order is left out", "terminating_element": "O", "segregated_element": null, "method": "Periodic cells of alternating semiconductor and contact, each with two interfaces and its own orientation of the contact, which takes the strain. The learned potential PET-MAD chose each cell's endings and arrangement. Our DFT code then relaxed all but the semiconductor's middle in r²SCAN (PAW, 480 eV). A barrier joins r²SCAN's Fermi level to the bulk's HSE06 band edges through the electrostatic potential in that middle, with spin–orbit coupling in the valence edge. It and the interface energy are means of the cell's two interfaces. The interface energy is against the bulk semiconductor and the strained contact, whose strain energy is the learned potential's, at the chemical potentials given, which are in the middle of any range that is left free, and against the pure element for any added atoms. That with no reservoir has each cell at the potentials that favour it least, of those that the two crystals allow. A relaxation has settled once its forces are under 0.12 eV/Å and the next step promises under 0.03 eV, or once they are under 0.35 eV/Å and two steps have gained under 0.03 eV.", "check_against_measurements": {"summary": "This method failed its comparison with measurements on such contacts. Against published hole barriers of 38 contacts on bare or terminated diamond, it was 0.62 eV off (root mean square), and 0.31 eV too high on average. The difference between two contacts or terminations was 0.66 eV off, which ties with the 0.67 eV of predicting none. Compounds and interface energies are unchecked. That comparison came before terminated faces were made to keep their order, and a rerun of most of those cases was no better. The calculated gap is 5.30 eV, against a measured 5.47 (as quoted by Baumann and Nemanich, Journal of Applied Physics 83, 2072, 1998). So these values are this method's, and aren't known to be a real contact's.", "properties": {}}, "notes": ["with one cell, the barrier is that of the arrangement found, and another search could give a different one", "the interface energy includes the added atoms' binding, against their own gas or crystal, so it can be negative", "every interface is clean and at 0 K; the search lets the outer 3 to 4 Å of each crystal mix, which for a reactive metal can take up most or all of the contact, as that may be only 11 Å thick", "the search is short and can miss the lowest arrangement, and the barriers have no image lowering or band bending", "the k-mesh is shifted to leave out the zone's centre, so states at a band's very edge aren't sampled; a negative barrier means that the Fermi level lies in the band, and its size is rough", "VASP supplied the band edges' small steps from the k-mesh to the true extrema, and the spin–orbit shift", "each face has one terminating atom for each of its outer atoms, and the search favoured arrangements that keep that layer on it under the contact"], "caution": "Some of these results are doubtful; see the notes after them.", "electron_barrier_eV": 2.97, "hole_barrier_eV": 2.33, "hse06_band_gap_eV": 5.3, "interface_energy_J_per_m2": -4.62, "interface_energy_with_no_reservoir_J_per_m2": -4.62, "values_are": "means over the cells", "cells_without_a_result": 0, "barrier_standard_error_eV": 0.52, "barrier_standard_error_is": "from the 0.52 eV by which such a contact's cells usually scatter", "chemical_potentials_against_the_elements_eV": {"C": 0.0, "Hf": -0.35, "Ga": -0.7}, "cells": [{"contact_face": "(310)", "contact_strains_percent": [1.1, -4.4], "area_angstrom2": 53.8, "formula": "C180Ga12Hf24O24", "electron_barrier_eV": 2.97, "hole_barrier_eV": 2.33, "interface_energy_J_per_m2": -4.62, "k_mesh": [6, 4, 1], "largest_force_eV_per_angstrom": 0.274, "relaxation_settled": true, "thickest_mixed_layer_angstrom": 0.0, "contact_atoms": 36, "contact_atoms_over_3.6_angstrom_from_the_semiconductors": 25, "structure_from_the_learned_potential": {"lattice_angstrom": [[-5.035, 0.0, 0.0], [-2.518, -10.682, 0.0], [-1.617, -0.706, 34.428]], "species": ["Hf", "Hf", "Ga", "Ga", "Hf", "Hf", "O", "Hf", "Ga", "Hf", "Ga", "Hf", "Hf", "O", "O", "O", "O", "O", "O", "O", "O", "O", "O", "O", "C", "C", "C", "C", "C", "C", "C", "C", "C", "C", "C", "C", "C", "C", "C", "C", "C", "C", "C", "C", "C", "C", "C", "C", "C", "C", "C", "C", "C", "C", "C", "C", "C", "C", "C", "C", "C", "C", "C", "C", "C", "C", "C", "C", "C", "C", "C", "C", "C", "C", "C", "C", "C", "C", "C", "C", "C", "C", "C", "C", "C", "C", "C", "C", "C", "C", "C", "C", "C", "C", "C", "C", "C", "C", "C", "C", "C", "C", "C", "C", "C", "C", "C", "C", "C", "C", "C", "C", "C", "C", "C", "C", "C", "C", "C", "C", "C", "C", "C", "C", "C", "C", "C", "C", "C", "C", "C", "C", "C", "C", "C", "C", "C", "C", "C", "C", "C", "C", "C", "C", "C", "C", "C", "C", "C", "C", "C", "C", "C", "C", "C", "C", "C", "C", "C", "C", "C", "C", "C", "C", "C", "C", "C", "C", "C", "C", "C", "C", "C", "C", "C", "C", "C", "C", "C", "C", "C", "C", "C", "C", "C", "C", "C", "C", "C", "C", "C", "C", "C", "C", "C", "C", "C", "C", "C", "C", "C", "C", "C", "C", "O", "O", "O", "O", "O", "O", "O", "O", "O", "O", "O", "Hf", "Hf", "O", "Ga", "Hf", "Hf", "Ga", "Hf", "Ga", "Ga", "Hf", "Hf", "Hf", "Hf", "Hf", "Ga", "Ga", "Hf", "Hf", "Hf", "Hf", "Ga", "Ga", "Hf", "Hf"], "cartesian_positions_angstrom": [[-1.994, -5.204, -14.821], [-7.056, -8.744, -14.863], [-3.292, -0.711, -14.729], [-0.761, -0.733, -14.698], [-4.601, -3.204, -14.313], [-4.514, -6.764, -14.354], [-7.234, -9.236, -12.817], [-4.189, -9.004, -12.244], [-3.343, -5.022, -12.298], [-2.317, -2.321, -12.362], [-5.72, -4.472, -12.1], [-1.574, -7.185, -12.192], [-4.627, -0.528, -12.08], [-2.633, -0.156, -12.601], [-5.227, -7.973, -10.86], [-1.058, -1.628, -10.941], [-3.631, -1.796, -10.836], [-3.813, -5.92, -10.726], [-6.256, -5.851, -10.759], [-4.018, -9.937, -10.442], [-2.473, -3.83, -10.822], [-5.016, -3.694, -10.57], [-2.708, -7.95, -10.794], [-6.761, -10.24, -10.145], [-5.174, -8.267, -9.484], [-1.115, -1.438, -9.55], [-2.501, -4.413, -9.526], [-3.772, -5.309, -9.513], [-2.407, -0.871, -9.167], [-1.254, -5.303, -9.49], [-3.639, -1.595, -9.431], [-3.905, -9.086, -9.346], [-5.021, -4.431, -9.446], [-2.646, -8.236, -9.45], [-4.828, -0.684, -9.252], [-6.452, -9.109, -9.277], [-2.475, -3.5, -8.286], [-6.329, -6.267, -8.284], [-5.103, -7.166, -8.295], [-1.182, -2.635, -8.259], [-3.808, -6.277, -8.293], [-3.734, -2.655, -8.246], [-4.996, -3.534, -8.229], [-5.014, -10.673, -8.033], [-2.565, -7.154, -8.278], [-3.791, -9.819, -8.044], [-6.305, -9.8, -7.984], [-2.491, -10.661, -7.989], [-2.501, -4.454, -7.003], [-1.26, -5.348, -6.988], [-3.777, -5.354, -7.001], [-5.024, -4.454, -6.972], [-2.498, -0.912, -6.829], [-1.234, -1.792, -6.916], [-3.751, -1.794, -6.909], [-5.044, -7.996, -6.932], [-3.784, -8.884, -6.88], [-2.532, -7.999, -6.928], [-6.294, -8.871, -6.846], [-5.02, -0.918, -6.842], [-2.501, -3.581, -5.698], [-6.292, -6.225, -5.701], [-1.245, -2.697, -5.676], [-3.781, -6.215, -5.693], [-3.764, -2.707, -5.679], [-5.031, -3.587, -5.681], [-2.525, -7.099, -5.684], [-5.035, -7.103, -5.687], [-2.518, -0.0, -5.606], [-3.783, -9.783, -5.622], [-5.04, -0.007, -5.607], [-6.3, -9.784, -5.609], [-2.51, -4.459, -4.422], [-1.257, -1.789, -4.406], [-5.039, -4.461, -4.415], [-3.775, -5.336, -4.417], [-2.518, -7.999, -4.405], [-1.261, -5.35, -4.42], [-2.52, -0.903, -4.379], [-3.775, -1.798, -4.408], [-5.031, -8.0, -4.407], [-3.772, -8.891, -4.391], [-6.292, -8.891, -4.384], [-5.032, -0.905, -4.381], [0.0, 0.0, -3.147], [-1.259, -2.67, -3.147], [-2.518, -7.121, -3.147], [-3.777, -9.792, -3.147], [-2.518, 0.0, -3.147], [-3.777, -2.67, -3.147], [-5.036, -7.121, -3.147], [-6.294, -9.792, -3.147], [-5.036, -3.561, -3.147], [-6.294, -6.231, -3.147], [-2.518, -3.561, -3.147], [-3.777, -6.231, -3.147], [-6.294, -8.902, -1.888], [-5.036, -0.89, -1.888], [-1.259, -5.341, -1.888], [-2.518, -8.011, -1.888], [-3.777, -8.902, -1.888], [-2.518, -0.89, -1.888], [-3.777, -5.341, -1.888], [-5.036, -8.011, -1.888], [-3.777, -1.78, -1.888], [-5.036, -4.451, -1.888], [-1.259, -1.78, -1.888], [-2.518, -4.451, -1.888], [-5.036, -7.121, -0.629], [-6.294, -9.792, -0.629], [-5.036, -3.561, -0.629], [-6.294, -6.231, -0.629], [-2.518, -7.121, -0.629], [-3.777, -9.792, -0.629], [-2.518, -3.561, -0.629], [-3.777, -6.231, -0.629], [-2.518, 0.0, -0.629], [-3.777, -2.67, -0.629], [0.0, 0.0, -0.629], [-1.259, -2.67, -0.629], [-3.777, -5.341, 0.629], [-5.036, -8.011, 0.629], [-3.777, -1.78, 0.629], [-5.036, -4.451, 0.629], [-6.294, -5.341, 0.629], [-2.518, -8.011, 0.629], [-1.259, -1.78, 0.629], [-2.518, -4.451, 0.629], [-3.777, -8.902, 0.629], [-2.518, -0.89, 0.629], [-6.294, -8.902, 0.629], [-5.036, -0.89, 0.629], [-2.518, -3.561, 1.888], [-3.777, -6.231, 1.888], [-2.518, 0.0, 1.888], [-3.777, -2.67, 1.888], [-5.036, -3.561, 1.888], [-6.294, -6.231, 1.888], [0.0, 0.0, 1.888], [-1.259, -2.67, 1.888], [-2.518, -7.121, 1.888], [-3.777, -9.792, 1.888], [-5.036, -7.121, 1.888], [-6.294, -9.792, 1.888], [-1.259, -1.78, 3.147], [-2.518, -4.451, 3.147], [-3.777, -8.902, 3.147], [-2.518, -0.89, 3.147], [-3.777, -1.78, 3.147], [-5.036, -4.451, 3.147], [-6.294, -8.902, 3.147], [-5.036, -0.89, 3.147], [-1.259, -5.341, 3.147], [-2.518, -8.011, 3.147], [-3.777, -5.341, 3.147], [-5.036, -8.011, 3.147], [-6.295, -6.227, 4.378], [-2.518, -7.127, 4.379], [-3.773, -6.227, 4.382], [-2.525, -3.543, 4.414], [-6.293, -9.802, 4.413], [-5.035, -7.116, 4.387], [-5.04, -3.541, 4.413], [-0.0, -0.005, 4.426], [-3.783, -2.657, 4.42], [-1.264, -2.66, 4.407], [-3.779, -9.801, 4.426], [-2.517, -0.007, 4.424], [-6.291, -5.331, 5.61], [-3.774, -5.322, 5.618], [-2.509, -4.444, 5.66], [-2.524, -8.026, 5.62], [-5.03, -4.448, 5.661], [-5.04, -8.02, 5.644], [-6.296, -8.909, 5.655], [-5.039, -0.896, 5.705], [-3.786, -8.909, 5.684], [-2.516, -0.88, 5.718], [-1.26, -1.786, 5.677], [-3.77, -1.78, 5.709], [-2.526, -7.103, 6.8], [-6.293, -6.239, 6.83], [-3.778, -6.239, 6.806], [-5.052, -7.094, 6.863], [-2.505, -3.567, 6.971], [-2.523, -10.664, 7.007], [-5.016, -3.582, 6.98], [-5.047, -10.642, 7.016], [-6.322, -9.778, 6.952], [-1.243, -2.702, 6.925], [-3.766, -2.71, 6.984], [-3.785, -9.77, 7.015], [-6.278, -5.328, 7.935], [-3.716, -5.442, 8.047], [-2.535, -7.93, 8.019], [-5.017, -0.946, 8.222], [-2.466, -4.615, 8.225], [-2.506, -0.946, 8.219], [-5.021, -4.705, 8.309], [-6.342, -8.815, 8.131], [-5.129, -7.905, 8.15], [-1.238, -1.802, 8.129], [-3.759, -1.825, 8.224], [-3.824, -8.709, 8.226], [-2.416, -7.004, 9.1], [-5.033, -0.528, 9.565], [-3.62, -6.325, 9.122], [-5.421, -7.285, 9.391], [-2.491, -4.442, 9.614], [-2.492, -0.484, 9.55], [-4.998, -4.531, 9.728], [-6.408, -9.318, 9.385], [-3.747, -2.468, 9.443], [-1.199, -2.526, 9.222], [-3.786, -9.02, 9.554], [-1.194, 0.321, 10.882], [-1.352, -3.439, 10.834], [-5.214, -4.203, 12.4], [-4.733, -6.053, 10.878], [-6.175, -8.316, 11.04], [-3.72, -1.282, 11.075], [-2.39, -5.95, 11.717], [-3.502, -3.705, 13.207], [-7.447, -9.958, 13.248], [-5.004, -10.037, 13.239], [-3.8, -7.554, 13.18], [-1.115, -1.814, 13.546], [-6.1, -5.343, 13.939], [-6.195, -8.079, 15.089], [-3.652, -0.968, 15.25], [-4.868, -3.48, 15.631], [-2.336, -3.494, 15.65], [-3.647, -6.076, 15.751], [-3.671, -9.67, 15.851], [-1.12, -1.544, 17.214], [-6.15, -5.238, 17.497], [-2.388, -7.776, 17.64], [-4.884, -7.773, 17.638], [-3.625, 0.377, 17.904], [-3.636, -3.318, 18.148]]}, "structure_relaxed_in_r2scan": {"lattice_angstrom": [[-5.035, 0.0, 0.0], [-2.518, -10.682, 0.0], [-1.526, -0.417, 34.614]], "species": ["Hf", "Hf", "Ga", "Ga", "Hf", "Hf", "O", "Hf", "Ga", "Hf", "Ga", "Hf", "Hf", "O", "O", "O", "O", "O", "O", "O", "O", "O", "O", "O", "C", "C", "C", "C", "C", "C", "C", "C", "C", "C", "C", "C", "C", "C", "C", "C", "C", "C", "C", "C", "C", "C", "C", "C", "C", "C", "C", "C", "C", "C", "C", "C", "C", "C", "C", "C", "C", "C", "C", "C", "C", "C", "C", "C", "C", "C", "C", "C", "C", "C", "C", "C", "C", "C", "C", "C", "C", "C", "C", "C", "C", "C", "C", "C", "C", "C", "C", "C", "C", "C", "C", "C", "C", "C", "C", "C", "C", "C", "C", "C", "C", "C", "C", "C", "C", "C", "C", "C", "C", "C", "C", "C", "C", "C", "C", "C", "C", "C", "C", "C", "C", "C", "C", "C", "C", "C", "C", "C", "C", "C", "C", "C", "C", "C", "C", "C", "C", "C", "C", "C", "C", "C", "C", "C", "C", "C", "C", "C", "C", "C", "C", "C", "C", "C", "C", "C", "C", "C", "C", "C", "C", "C", "C", "C", "C", "C", "C", "C", "C", "C", "C", "C", "C", "C", "C", "C", "C", "C", "C", "C", "C", "C", "C", "C", "C", "C", "C", "C", "C", "C", "C", "C", "C", "C", "C", "C", "C", "C", "C", "C", "O", "O", "O", "O", "O", "O", "O", "O", "O", "O", "O", "Hf", "Hf", "O", "Ga", "Hf", "Hf", "Ga", "Hf", "Ga", "Ga", "Hf", "Hf", "Hf", "Hf", "Hf", "Ga", "Ga", "Hf", "Hf", "Hf", "Hf", "Ga", "Ga", "Hf", "Hf"], "cartesian_positions_angstrom": [[-2.036, -5.535, -15.051], [-7.088, -9.023, -14.919], [-3.367, -1.046, -14.834], [-0.827, -0.965, -14.771], [-4.676, -3.515, -14.423], [-4.564, -7.055, -14.554], [-7.263, -9.287, -12.858], [-4.216, -9.104, -12.283], [-3.495, -5.395, -12.528], [-2.386, -2.492, -12.309], [-5.658, -4.44, -12.077], [-1.516, -7.252, -12.228], [-4.623, -0.637, -12.251], [-2.614, -0.204, -12.587], [-5.22, -8.042, -10.853], [-1.056, -1.613, -10.962], [-3.64, -1.78, -10.846], [-3.8, -5.971, -10.72], [-6.27, -5.888, -10.767], [-4.362, -10.173, -10.188], [-2.457, -3.816, -10.782], [-4.992, -3.678, -10.54], [-2.759, -8.081, -10.854], [-6.926, -10.256, -10.195], [-5.224, -8.276, -9.477], [-1.068, -1.49, -9.549], [-2.497, -4.425, -9.54], [-3.771, -5.322, -9.532], [-2.302, -0.675, -9.304], [-1.256, -5.322, -9.498], [-3.6, -1.52, -9.493], [-3.995, -9.114, -9.261], [-5.012, -4.442, -9.448], [-2.714, -8.287, -9.493], [-4.822, -0.673, -9.288], [-6.514, -9.12, -9.285], [-2.466, -3.503, -8.301], [-6.346, -6.284, -8.3], [-5.109, -7.161, -8.3], [-1.181, -2.62, -8.288], [-3.81, -6.269, -8.299], [-3.7, -2.622, -8.279], [-4.989, -3.519, -8.247], [-5.012, -10.676, -8.006], [-2.598, -7.176, -8.29], [-3.806, -9.814, -7.988], [-6.32, -9.816, -8.002], [-2.499, -10.669, -8.001], [-2.505, -4.445, -7.009], [-1.267, -5.347, -7.008], [-3.786, -5.344, -7.006], [-5.027, -4.439, -6.984], [-2.505, -0.919, -6.854], [-1.233, -1.788, -6.93], [-3.751, -1.795, -6.926], [-5.059, -7.991, -6.933], [-3.793, -8.876, -6.852], [-2.542, -7.999, -6.927], [-6.306, -8.874, -6.86], [-5.019, -0.916, -6.856], [-2.511, -3.577, -5.7], [-6.298, -6.212, -5.702], [-1.249, -2.694, -5.688], [-3.78, -6.214, -5.703], [-3.768, -2.695, -5.685], [-5.03, -3.582, -5.686], [-2.523, -7.096, -5.688], [-5.043, -7.097, -5.69], [-2.514, -0.005, -5.619], [-3.778, -9.785, -5.614], [-5.03, -0.007, -5.617], [-6.296, -9.784, -5.62], [-2.515, -4.455, -4.424], [-1.256, -1.792, -4.408], [-5.034, -4.456, -4.416], [-3.776, -5.341, -4.424], [-2.519, -7.997, -4.409], [-1.259, -5.34, -4.421], [-2.515, -0.9, -4.391], [-3.773, -1.793, -4.408], [-5.039, -7.998, -4.408], [-3.778, -8.89, -4.389], [-6.296, -8.892, -4.391], [-5.033, -0.9, -4.39], [0.0, 0.0, -3.147], [-1.259, -2.67, -3.147], [-2.518, -7.121, -3.147], [-3.777, -9.792, -3.147], [-2.518, 0.0, -3.147], [-3.777, -2.67, -3.147], [-5.036, -7.121, -3.147], [-6.294, -9.792, -3.147], [-5.036, -3.561, -3.147], [-6.294, -6.231, -3.147], [-2.518, -3.561, -3.147], [-3.777, -6.231, -3.147], [-6.294, -8.902, -1.888], [-5.036, -0.89, -1.888], [-1.259, -5.341, -1.888], [-2.518, -8.011, -1.888], [-3.777, -8.902, -1.888], [-2.518, -0.89, -1.888], [-3.777, -5.341, -1.888], [-5.036, -8.011, -1.888], [-3.777, -1.78, -1.888], [-5.036, -4.451, -1.888], [-1.259, -1.78, -1.888], [-2.518, -4.451, -1.888], [-5.036, -7.121, -0.629], [-6.294, -9.792, -0.629], [-5.036, -3.561, -0.629], [-6.294, -6.231, -0.629], [-2.518, -7.121, -0.629], [-3.777, -9.792, -0.629], [-2.518, -3.561, -0.629], [-3.777, -6.231, -0.629], [-2.518, 0.0, -0.629], [-3.777, -2.67, -0.629], [0.0, 0.0, -0.629], [-1.259, -2.67, -0.629], [-3.777, -5.341, 0.629], [-5.036, -8.011, 0.629], [-3.777, -1.78, 0.629], [-5.036, -4.451, 0.629], [-6.294, -5.341, 0.629], [-2.518, -8.011, 0.629], [-1.259, -1.78, 0.629], [-2.518, -4.451, 0.629], [-3.777, -8.902, 0.629], [-2.518, -0.89, 0.629], [-6.294, -8.902, 0.629], [-5.036, -0.89, 0.629], [-2.518, -3.561, 1.888], [-3.777, -6.231, 1.888], [-2.518, 0.0, 1.888], [-3.777, -2.67, 1.888], [-5.036, -3.561, 1.888], [-6.294, -6.231, 1.888], [0.0, 0.0, 1.888], [-1.259, -2.67, 1.888], [-2.518, -7.121, 1.888], [-3.777, -9.792, 1.888], [-5.036, -7.121, 1.888], [-6.294, -9.792, 1.888], [-1.259, -1.78, 3.147], [-2.518, -4.451, 3.147], [-3.777, -8.902, 3.147], [-2.518, -0.89, 3.147], [-3.777, -1.78, 3.147], [-5.036, -4.451, 3.147], [-6.294, -8.902, 3.147], [-5.036, -0.89, 3.147], [-1.259, -5.341, 3.147], [-2.518, -8.011, 3.147], [-3.777, -5.341, 3.147], [-5.036, -8.011, 3.147], [-6.292, -6.232, 4.377], [-2.517, -7.127, 4.379], [-3.776, -6.231, 4.382], [-2.517, -3.545, 4.416], [-6.295, -9.806, 4.41], [-5.035, -7.127, 4.391], [-5.032, -3.541, 4.413], [-0.003, -0.007, 4.428], [-3.773, -2.657, 4.422], [-1.257, -2.658, 4.416], [-3.783, -9.804, 4.424], [-2.519, -0.012, 4.428], [-6.293, -5.323, 5.604], [-3.78, -5.325, 5.621], [-2.514, -4.446, 5.668], [-2.518, -8.029, 5.614], [-5.034, -4.444, 5.668], [-5.039, -8.029, 5.641], [-6.296, -8.918, 5.654], [-5.036, -0.894, 5.716], [-3.779, -8.91, 5.682], [-2.518, -0.892, 5.719], [-1.257, -1.786, 5.692], [-3.774, -1.789, 5.715], [-2.529, -7.1, 6.784], [-6.292, -6.236, 6.812], [-3.784, -6.244, 6.81], [-5.054, -7.1, 6.841], [-2.504, -3.576, 6.977], [-2.518, -10.652, 7.009], [-5.026, -3.579, 6.977], [-5.039, -10.65, 7.01], [-6.308, -9.78, 6.956], [-1.245, -2.703, 6.946], [-3.764, -2.717, 6.992], [-3.789, -9.765, 7.017], [-6.276, -5.358, 7.956], [-3.73, -5.478, 8.083], [-2.532, -7.902, 8.018], [-5.007, -0.94, 8.218], [-2.472, -4.636, 8.25], [-2.495, -0.928, 8.224], [-5.017, -4.739, 8.37], [-6.349, -8.803, 8.119], [-5.133, -7.906, 8.114], [-1.232, -1.792, 8.147], [-3.746, -1.819, 8.223], [-3.818, -8.694, 8.225], [-2.389, -6.986, 9.101], [-5.003, -0.518, 9.551], [-3.614, -6.348, 9.168], [-5.414, -7.229, 9.284], [-2.47, -4.443, 9.602], [-2.466, -0.451, 9.54], [-4.967, -4.52, 9.724], [-6.398, -9.303, 9.373], [-3.737, -2.47, 9.414], [-1.192, -2.502, 9.254], [-3.808, -8.952, 9.563], [-1.139, 0.368, 10.86], [-1.304, -3.491, 10.83], [-4.758, -2.731, 12.018], [-4.725, -5.879, 11.386], [-6.014, -8.236, 10.987], [-3.679, -1.262, 11.076], [-2.247, -5.959, 11.743], [-3.558, -3.862, 13.184], [-7.374, -10.048, 13.248], [-4.927, -10.04, 13.274], [-3.641, -7.56, 13.296], [-1.114, -1.897, 13.559], [-6.059, -5.455, 14.09], [-6.138, -8.148, 15.135], [-3.604, -0.985, 15.344], [-4.839, -3.5, 15.62], [-2.315, -3.51, 15.642], [-3.566, -6.094, 15.828], [-3.605, -9.718, 15.879], [-1.09, -1.603, 17.262], [-6.087, -5.244, 17.527], [-2.333, -7.814, 17.674], [-4.824, -7.832, 17.661], [-3.592, 0.333, 17.963], [-3.571, -3.277, 18.186]]}}], "notes_on_the_results": {"notes": ["in cell 1 some or most of the terminating atoms have left the carbon, so the face is no longer as it's named"]}, "run_times": ["structure search with the learned potential PET-MAD, 3 runs (149 to 240 atoms): 1,083 to 1,307 s each on 16 vCPUs (AMD EPYC).", "r²SCAN relaxation in our DFT code (240 atoms): 1,876 s on 16 vCPUs (Intel Xeon).", "r²SCAN single point in our DFT code (240 atoms): 2,902 s on 16 vCPUs (Intel Xeon)."]}